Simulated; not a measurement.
{"material": "amorphous Hf₀.₉Si₀.₁O₂ on monolayer MoSe₂", "family": "amorphous insulators on monolayer channels", "design": {"channel": "MoSe2", "host": "Hf", "guest": "Si", "share": 0.1, "nitrogen": 0}, "what": "one periodic stack of amorphous Hf₀.₉Si₀.₁O₂ and monolayer MoSe₂, with two interfaces", "formula": "Hf36Mo12H8O84Se24Si4", "method": "A stack is periodic, with one perfect trigonal prismatic sheet of 12 formula units between the two faces of a film of the insulator. The film was melted and quenched alone by the learned potential PET-MAD, with every mass set to 25 u, and four hydrogens on each face, which extra anions balance (two H₂O in an oxide). Restraints kept it within 21 Å, the anions apart, and each hydrogen on an anion near its face. That potential, with D3's dispersion, laid the sheet on the film and set the stack's height. Then r²SCAN+rVV10 relaxed its atoms for up to about eight steps at Γ, and r²SCAN at one other k-point lined up the sheet and the film's middle by the potentials at their atoms. The insulator's edges are medians over 6 cells of the glass alone, which PET-MAD quenched and r²SCAN relaxed. They are from PBE0 with 1/ε∞ of exact exchange, in one snapshot of PET-MAD's zero-point and 300 K vibrations. The sheet is cut from the 2H crystal, as r²SCAN+rVV10 relaxes that. Its edges are the free sheet's in HSE06, each moved as spin–orbit coupling moves r²SCAN's. The code is our DFT code, but for the crystal, the spin–orbit shifts and the glass's ε∞, which are VASP's.", "check_against_measurements": {"summary": "This method failed its check, against 20 barriers for holes by photoemission on MoS₂ and WS₂ of one or more layers. A change of insulator was 1.31 eV off (root mean square), where 0.5 was allowed and predicting no change gives 1.28. The values were 1.0 eV off, and the worst, one each of TiO₂ and ZnO, 2.5 eV. Three changes of channel on silica were 0.95 eV off, against 0.57. Six conduction edges by internal photoemission were from 0.4 eV too low to 1.4 eV too high. These figures are from before hydrogen was tethered to the anions in the melt. The channel's gap, which the barrier for electrons subtracts, is unchecked, as are the density, the permittivity and the bonds.", "properties": {}}, "caveats": ["The barriers rest on the dipoles of the film's faces, which the potential and the assumed amount of hydrogen set, and the standard errors leave that out. The potential feels no long-range field, and nothing keeps a film unpolarised. So a stack's barriers are for the film's middle, between faces whose own can differ by 2 eV. An insulator that is grown on a sheet may meet it quite differently, and its screening of the sheet's gap isn't included.", "A stack has a gap if r²SCAN gives it over 0.3 eV at its one k-point. The others are averaged in, and the mean is unsound if they are the majority.", "By our own rule, a cell is partly crystallised if its cations' strongest Bragg peak is over half a perfect crystal's. Glassy ones have 0.15 to 0.4 of it, and some lie between.", "The hybrid's gaps of these glasses can miss those of real films by about 2 eV either way. Silica's is 9.9 eV against a measured 8.9 (Afanas'ev and Stesmans, 2000).", "The quick quench leaves defects in some films, such as molecules of water, or silicon with under four anions."], "this_stack": {"electron_barrier_ev": 2.359, "hole_barrier_ev": 2.319, "r2scan_gap_at_one_k_point_ev": 2.004}, "mean_of_all_stacks": {"electron_barrier_ev": 2.058, "hole_barrier_ev": 2.623, "percent_with_a_gap": 100.0}, "partly_crystallised": false, "strongest_bragg_peak_of_the_cations": 0.305, "closest_pair_across_without_hydrogen": {"atoms": "Se–O", "angstrom": 3.19}, "hydrogens_on_no_anion": 0, "oxygens_with_two_or_more_hydrogens": 0, "silicons_with_under_four_anions": 0, "quench_ps": 14.1, "structure_from_learned_potential": {"lattice_angstrom": [[11.46, 0.0, 0.0], [-5.73, 9.924, 0.0], [0.0, 0.0, 25.921]], "sites_fractional": [["Mo", 0.1689, 0.6683, 0.062], ["Se", 0.8357, 0.3355, 0.9973], ["Se", 0.8355, 0.3349, 0.1251], ["Mo", 0.3338, 1.0, 0.0611], ["Se", 0.0023, 0.6682, 0.9981], ["Se", 0.0017, 0.6683, 0.1257], ["Mo", 0.169, 0.1679, 0.0614], ["Se", 0.8353, 0.8346, 0.9977], ["Se", 0.8352, 0.8353, 0.1254], ["Mo", 0.3354, 0.5016, 0.0618], ["Se", 0.0023, 0.1684, 0.9976], ["Se", 0.0021, 0.1694, 0.1242], ["Mo", 0.5033, 0.835, 0.0621], ["Se", 0.1691, 0.5029, 0.998], ["Se", 0.1687, 0.5015, 0.1256], ["Mo", 0.5024, 0.3359, 0.0612], ["Se", 0.168, 0.001, 0.9974], ["Se", 0.1685, 0.0015, 0.1254], ["Mo", 0.6687, 0.6684, 0.0616], ["Se", 0.3353, 0.3348, 0.9978], ["Se", 0.3355, 0.3345, 0.1255], ["Mo", 0.8349, 0.0012, 0.0613], ["Se", 0.502, 0.6683, 0.998], ["Se", 0.5021, 0.6677, 0.1256], ["Mo", 0.6701, 0.1681, 0.061], ["Se", 0.3371, 0.8342, 0.9986], ["Se", 0.3355, 0.8352, 0.1256], ["Mo", 0.8353, 0.5014, 0.0617], ["Se", 0.5021, 0.168, 0.9975], ["Se", 0.501, 0.167, 0.1235], ["Mo", 0.002, 0.835, 0.0617], ["Se", 0.6694, 0.5022, 0.9976], ["Se", 0.6683, 0.5018, 0.1252], ["Mo", 0.0023, 0.3361, 0.0612], ["Se", 0.6685, 0.0007, 0.9974], ["Se", 0.6698, 0.0026, 0.1255], ["Hf", 0.6555, 0.2313, 0.3996], ["O", 0.4343, 0.036, 0.7061], ["O", 0.9482, 0.1952, 0.3267], ["Si", 0.5501, 0.2325, 0.2823], ["O", 0.2439, 0.1626, 0.3647], ["O", 0.7814, 0.7304, 0.3587], ["O", 0.7047, 0.652, 0.5385], ["O", 0.9949, 0.0296, 0.3743], ["Hf", 0.5697, 0.2312, 0.6912], ["Hf", 0.3886, 0.5572, 0.6532], ["O", 0.3088, 0.1251, 0.4675], ["Hf", 0.2967, 0.1357, 0.5994], ["O", 0.8401, 0.9063, 0.563], ["O", 0.4925, 0.9631, 0.84], ["O", 0.7855, 0.4299, 0.409], ["Hf", 0.1991, 0.6635, 0.7409], ["O", 0.3888, 0.8247, 0.5765], ["Hf", 0.6153, 0.9617, 0.4642], ["O", 0.3645, 0.4242, 0.7112], ["O", 0.5536, 0.7007, 0.5991], ["O", 0.5908, 0.8259, 0.5134], ["Hf", 0.3119, 0.0387, 0.3336], ["Hf", 0.9144, 0.2291, 0.5106], ["Hf", 0.3416, 0.2486, 0.798], ["O", 0.5999, 0.9743, 0.6437], ["O", 0.1532, 0.6095, 0.577], ["O", 0.4615, 0.1089, 0.3848], ["Hf", 0.9295, 0.3658, 0.742], ["O", 0.1839, 0.926, 0.3991], ["Hf", 0.9126, 0.7948, 0.5208], ["Hf", 0.2129, 0.9589, 0.7078], ["Hf", 0.8033, 0.1536, 0.6586], ["Hf", 0.0856, 0.1528, 0.3067], ["O", 0.5153, 0.3028, 0.7559], ["O", 0.6575, 0.3209, 0.3281], ["O", 0.9641, 0.2129, 0.7122], ["O", 0.2657, 0.4356, 0.8827], ["O", 0.9301, 0.3923, 0.6612], ["Hf", 0.6657, 0.58, 0.6119], ["O", 0.7219, 0.9143, 0.4123], ["O", 0.9727, 0.3648, 0.8171], ["Hf", 0.9606, 0.9339, 0.6297], ["O", 0.8171, 0.5674, 0.2761], ["O", 0.1985, 0.7777, 0.6827], ["O", 0.3914, 0.4634, 0.5811], ["O", 0.2347, 0.341, 0.2983], ["O", 0.1719, 0.6291, 0.4166], ["O", 0.8505, 0.7107, 0.6331], ["O", 0.1332, 0.3726, 0.5334], ["O", 0.7093, 0.0752, 0.5349], ["O", 0.0597, 0.9104, 0.5695], ["Hf", 0.9694, 0.5479, 0.4425], ["Hf", 0.0438, 0.4213, 0.6015], ["Hf", 0.164, 0.2689, 0.7058], ["Hf", 0.6713, 0.2783, 0.5552], ["O", 0.5649, 0.7986, 0.3152], ["O", 0.4926, 0.0684, 0.2839], ["O", 0.9864, 0.5742, 0.7407], ["O", 0.9249, 0.2117, 0.5926], ["O", 0.3196, 0.1061, 0.8447], ["O", 0.1976, 0.3088, 0.4143], ["Hf", 0.5187, 0.6244, 0.5159], ["O", 0.2135, 0.7838, 0.4973], ["O", 0.0986, 0.9395, 0.3065], ["O", 0.9576, 0.6556, 0.3793], ["O", 0.3303, 0.6386, 0.5034], ["O", 0.4778, 0.4585, 0.8136], ["Hf", 0.6713, 0.9051, 0.5854], ["Hf", 0.2263, 0.4888, 0.444], ["Hf", 0.5776, 0.5019, 0.7398], ["O", 0.9819, 0.8954, 0.4546], ["O", 0.1868, 0.4042, 0.6435], ["O", 0.3686, 0.5502, 0.3849], ["Hf", 0.7559, 0.537, 0.3467], ["Hf", 0.3936, 0.8809, 0.6494], ["Hf", 0.8822, 0.6555, 0.7085], ["O", 0.0085, 0.8637, 0.7002], ["O", 0.6449, 0.4196, 0.5779], ["O", 0.634, 0.3079, 0.2306], ["O", 0.8185, 0.982, 0.6501], ["O", 0.2769, 0.9724, 0.6312], ["Hf", 0.1432, 0.1138, 0.437], ["O", 0.6862, 0.0951, 0.3591], ["O", 0.5602, 0.5057, 0.3503], ["O", 0.4353, 0.2532, 0.6472], ["O", 0.2386, 0.1357, 0.7379], ["O", 0.2476, 0.6441, 0.8129], ["O", 0.1328, 0.1155, 0.6488], ["O", 0.7706, 0.1689, 0.4464], ["O", 0.3165, 0.8606, 0.3393], ["O", 0.9288, 0.6385, 0.4959], ["Hf", 0.5165, 0.9304, 0.3332], ["O", 0.4465, 0.9874, 0.4727], ["O", 0.5885, 0.2456, 0.4751], ["O", 0.5772, 0.6057, 0.678], ["O", 0.7029, 0.472, 0.6873], ["O", 0.471, 0.8417, 0.4076], ["O", 0.4099, 0.2301, 0.2945], ["Si", 0.272, 0.3647, 0.5398], ["Hf", 0.5861, 0.6977, 0.3763], ["O", 0.0344, 0.0684, 0.2384], ["O", 0.4468, 0.1376, 0.5516], ["Si", 0.2683, 0.7179, 0.5387], ["O", 0.7599, 0.6488, 0.761], ["O", 0.9778, 0.1324, 0.4623], ["Hf", 0.3097, 0.9296, 0.8399], ["O", 0.2152, 0.8567, 0.7737], ["O", 0.6725, 0.2188, 0.627], ["Hf", 0.2869, 0.8308, 0.4235], ["O", 0.1447, 0.464, 0.7387], ["O", 0.359, 0.4377, 0.4876], ["O", 0.1954, 0.8175, 0.8962], ["O", 0.7353, 0.2221, 0.7245], ["O", 0.1903, 0.2914, 0.7888], ["O", 0.2248, 0.2092, 0.5441], ["O", 0.366, 0.7024, 0.6879], ["O", 0.0153, 0.3966, 0.4537], ["Si", 0.4358, 0.1202, 0.4889], ["Hf", 0.9794, 0.8402, 0.3792], ["Hf", 0.3526, 0.3749, 0.3552], ["O", 0.8712, 0.3715, 0.54], ["Hf", 0.8634, 0.1009, 0.392], ["O", 0.5927, 0.6485, 0.4478], ["Hf", 0.1669, 0.4426, 0.8211], ["H", 0.0629, 0.9097, 0.2722], ["H", 0.004, 0.0977, 0.2092], ["H", 0.593, 0.2662, 0.1981], ["H", 0.7815, 0.4973, 0.2502], ["H", 0.4551, 0.5035, 0.8399], ["H", 0.2676, 0.4096, 0.9176], ["H", 0.1688, 0.724, 0.8991], ["H", 0.5732, 0.0196, 0.821]]}, "structure_after_r2scan": {"lattice_angstrom": [[11.46, 0.0, 0.0], [-5.73, 9.924, 0.0], [0.0, 0.0, 25.921]], "sites_fractional": [["Mo", 0.1334, 0.642, 0.0574], ["Se", 0.7996, 0.3084, 0.9929], ["Se", 0.8002, 0.3084, 0.1212], ["Mo", 0.2986, 0.9742, 0.0573], ["Se", 0.9659, 0.6414, 0.9936], ["Se", 0.9661, 0.6415, 0.1215], ["Mo", 0.1329, 0.141, 0.0579], ["Se", 0.7995, 0.8083, 0.9932], ["Se", 0.7995, 0.8086, 0.1216], ["Mo", 0.2995, 0.4752, 0.0577], ["Se", 0.9667, 0.1416, 0.9933], ["Se", 0.9653, 0.142, 0.1209], ["Mo", 0.4666, 0.8086, 0.0577], ["Se", 0.1331, 0.4756, 0.9932], ["Se", 0.1328, 0.4752, 0.1216], ["Mo", 0.4669, 0.3089, 0.0575], ["Se", 0.1325, 0.9755, 0.9934], ["Se", 0.1327, 0.9742, 0.1219], ["Mo", 0.6329, 0.6419, 0.0574], ["Se", 0.2995, 0.3072, 0.9942], ["Se", 0.3, 0.3085, 0.122], ["Mo", 0.7989, 0.9746, 0.0572], ["Se", 0.4663, 0.6421, 0.9934], ["Se", 0.4663, 0.6417, 0.1218], ["Mo", 0.6335, 0.1414, 0.0571], ["Se", 0.3008, 0.8085, 0.9933], ["Se", 0.2994, 0.8082, 0.1217], ["Mo", 0.7991, 0.4746, 0.0573], ["Se", 0.466, 0.1413, 0.9931], ["Se", 0.4661, 0.141, 0.1209], ["Mo", 0.9663, 0.8088, 0.0574], ["Se", 0.6327, 0.4752, 0.9932], ["Se", 0.6334, 0.4761, 0.1215], ["Mo", 0.9664, 0.309, 0.0571], ["Se", 0.6325, 0.9744, 0.9929], ["Se", 0.6332, 0.9754, 0.1216], ["Hf", 0.6669, 0.2377, 0.3998], ["O", 0.449, 0.0456, 0.7061], ["O", 0.96, 0.2015, 0.3277], ["Si", 0.5588, 0.2386, 0.2825], ["O", 0.2534, 0.1685, 0.3658], ["O", 0.7917, 0.7363, 0.3598], ["O", 0.7173, 0.6598, 0.5395], ["O", 0.0057, 0.0355, 0.3753], ["Hf", 0.5825, 0.2414, 0.6916], ["Hf", 0.4013, 0.5668, 0.6536], ["O", 0.323, 0.1345, 0.4676], ["Hf", 0.3064, 0.1415, 0.5995], ["O", 0.8533, 0.9141, 0.5638], ["O", 0.4635, 0.9502, 0.8692], ["O", 0.7952, 0.4359, 0.4093], ["Hf", 0.2138, 0.6731, 0.7426], ["O", 0.4019, 0.8333, 0.5776], ["Hf", 0.6268, 0.9686, 0.4651], ["O", 0.3767, 0.4334, 0.7113], ["O", 0.5663, 0.7083, 0.5997], ["O", 0.6027, 0.8336, 0.5142], ["Hf", 0.3227, 0.0458, 0.3349], ["Hf", 0.9259, 0.2357, 0.5113], ["Hf", 0.3522, 0.2585, 0.7979], ["O", 0.6131, 0.9824, 0.6442], ["O", 0.1655, 0.6189, 0.5777], ["O", 0.4729, 0.1174, 0.3861], ["Hf", 0.9417, 0.375, 0.7427], ["O", 0.1939, 0.9338, 0.4007], ["Hf", 0.9262, 0.8024, 0.5224], ["Hf", 0.228, 0.968, 0.7099], ["Hf", 0.8152, 0.1614, 0.6594], ["Hf", 0.0961, 0.1584, 0.3074], ["O", 0.527, 0.3123, 0.7557], ["O", 0.6682, 0.327, 0.3278], ["O", 0.9764, 0.223, 0.7125], ["O", 0.2881, 0.4432, 0.8801], ["O", 0.9444, 0.4052, 0.662], ["Hf", 0.6791, 0.5877, 0.6128], ["O", 0.7326, 0.9212, 0.4128], ["O", 0.985, 0.3729, 0.8179], ["Hf", 0.974, 0.9431, 0.6307], ["O", 0.8249, 0.5751, 0.2766], ["O", 0.2115, 0.7869, 0.6845], ["O", 0.4018, 0.4712, 0.5815], ["O", 0.2443, 0.347, 0.3001], ["O", 0.1829, 0.6383, 0.4185], ["O", 0.8641, 0.7196, 0.6335], ["O", 0.1456, 0.3818, 0.5333], ["O", 0.7215, 0.083, 0.5358], ["O", 0.075, 0.9216, 0.5704], ["Hf", 0.9794, 0.5535, 0.4425], ["Hf", 0.0554, 0.4304, 0.6021], ["Hf", 0.1763, 0.2791, 0.7059], ["Hf", 0.6836, 0.2853, 0.5559], ["O", 0.5748, 0.8042, 0.3159], ["O", 0.5021, 0.0749, 0.2853], ["O", 0.0005, 0.5841, 0.7424], ["O", 0.9377, 0.2213, 0.5936], ["O", 0.3213, 0.1141, 0.8451], ["O", 0.2097, 0.3153, 0.4161], ["Hf", 0.5314, 0.633, 0.5168], ["O", 0.2275, 0.7968, 0.499], ["O", 0.1083, 0.9463, 0.3077], ["O", 0.9677, 0.6617, 0.3796], ["O", 0.3416, 0.648, 0.5039], ["O", 0.4894, 0.469, 0.813], ["Hf", 0.6838, 0.9124, 0.5863], ["Hf", 0.2371, 0.4963, 0.4447], ["Hf", 0.5914, 0.5121, 0.7406], ["O", 0.9925, 0.9026, 0.4562], ["O", 0.199, 0.4151, 0.644], ["O", 0.3793, 0.5569, 0.3855], ["Hf", 0.7664, 0.543, 0.3475], ["Hf", 0.4063, 0.8898, 0.6506], ["Hf", 0.8968, 0.6642, 0.7086], ["O", 0.0233, 0.8729, 0.7008], ["O", 0.6597, 0.4276, 0.5783], ["O", 0.6351, 0.3089, 0.229], ["O", 0.8313, 0.9909, 0.6503], ["O", 0.2889, 0.9808, 0.6328], ["Hf", 0.1545, 0.12, 0.4385], ["O", 0.6977, 0.1013, 0.3595], ["O", 0.5707, 0.5103, 0.3523], ["O", 0.4464, 0.2593, 0.6468], ["O", 0.2527, 0.1469, 0.7371], ["O", 0.2583, 0.6508, 0.8147], ["O", 0.1443, 0.1264, 0.6482], ["O", 0.7817, 0.175, 0.4471], ["O", 0.3277, 0.8688, 0.3411], ["O", 0.942, 0.6465, 0.4958], ["Hf", 0.5277, 0.9363, 0.3344], ["O", 0.4603, 0.9966, 0.4735], ["O", 0.6019, 0.2542, 0.4756], ["O", 0.5894, 0.6133, 0.6783], ["O", 0.7155, 0.4808, 0.6873], ["O", 0.4823, 0.8492, 0.4086], ["O", 0.4194, 0.2366, 0.296], ["Si", 0.2838, 0.3729, 0.5397], ["Hf", 0.5962, 0.7026, 0.377], ["O", 0.0444, 0.0787, 0.2383], ["O", 0.4587, 0.1455, 0.5522], ["Si", 0.281, 0.7278, 0.5396], ["O", 0.7748, 0.6582, 0.7605], ["O", 0.9894, 0.1396, 0.4632], ["Hf", 0.2942, 0.9312, 0.847], ["O", 0.236, 0.8691, 0.7756], ["O", 0.6851, 0.2268, 0.6276], ["Hf", 0.299, 0.8399, 0.4249], ["O", 0.1578, 0.4728, 0.7396], ["O", 0.3716, 0.4477, 0.4878], ["O", 0.1432, 0.8225, 0.8921], ["O", 0.7487, 0.2331, 0.7246], ["O", 0.2001, 0.2993, 0.7881], ["O", 0.2366, 0.217, 0.5431], ["O", 0.3792, 0.7115, 0.689], ["O", 0.0256, 0.402, 0.453], ["Si", 0.4495, 0.1296, 0.4894], ["Hf", 0.9889, 0.846, 0.3809], ["Hf", 0.3625, 0.3802, 0.3565], ["O", 0.8837, 0.3794, 0.5398], ["Hf", 0.8752, 0.1073, 0.3929], ["O", 0.6053, 0.6581, 0.4485], ["Hf", 0.1783, 0.4506, 0.8215], ["H", 0.0738, 0.9101, 0.2738], ["H", 0.0043, 0.1011, 0.2102], ["H", 0.5871, 0.266, 0.1977], ["H", 0.7986, 0.5097, 0.2493], ["H", 0.4598, 0.5058, 0.8405], ["H", 0.2852, 0.4188, 0.9157], ["H", 0.0911, 0.7281, 0.8998], ["H", 0.5528, 0.978, 0.8574]]}, "definitions": "The barrier for holes is the channel's valence edge less the insulator's, and that for electrons is the insulator's conduction edge less the channel's. By our own rule, the glass's valence edge passes over one filled level for every 20 anions, which in oxides usually puts it 0.2 to 0.7 eV under the highest, and with nitrogen can put it further. Its conduction edge passes over up to as many empty levels that are spread over fewer than ten atoms.", "run_times": ["r²SCAN and HSE06 on the channel in our DFT code, 2 runs (3 to 12 atoms): 10 to 58 s each on 16 vCPUs (AMD EPYC).", "melt, quench and vibrations of the glass with PET-MAD, 6 runs (99 atoms): 1,576 to 2,757 s each on 4 vCPUs (AMD EPYC).", "r²SCAN relaxation of the glass in our DFT code, 6 runs (99 atoms): 158 to 299 s each on 16 vCPUs (AMD EPYC, Intel Xeon).", "levels of the glass in our DFT code, once with HSE06 and twice with dielectric-dependent PBE0, 6 runs (99 atoms): 419 to 753 s each on 16 vCPUs (AMD EPYC, Intel Xeon).", "melt and quench of the film with PET-MAD, 16 runs (132 atoms): 830 to 1,833 s each on 4 vCPUs (AMD EPYC, Intel Xeon).", "relaxation of the sheet on the film with PET-MAD and D3, 16 runs (168 atoms): 547 to 897 s each on 4 vCPUs (AMD EPYC).", "r²SCAN+rVV10 relaxation of the stack in our DFT code, 16 runs (168 atoms): 97 to 411 s each on 16 vCPUs (AMD EPYC, Intel Xeon)."]}